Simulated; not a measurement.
{"formula": "RbTiTe2", "space_group": "C2/c", "property": "relaxed structure and formation energy", "method": {"name": "r²SCAN+rVV10", "program": "dft"}, "notes": ["A learned potential took the relaxation's first steps, and DFT finished it. No distortion of lower symmetry was looked for, except any that an order of spins or orbitals brings, so the crystal may be unstable against one.", "The values with spin–orbit coupling rest on a further run, with no atom moved and the spins started along c. All the others leave it out.", "The hull is built from a list of measured and predicted phases of these elements, in the same method. Most of those were relaxed by a learned potential and then loosely by DFT, which in a few left the potential's cell as it was.", "In our tests the cohesive energies of 22 transition metals missed by 0.4 eV per atom on average, and a compound carries its elements' errors in proportion.", "The formation energy is relative to bcc Rb, ω-Ti (lower in r²SCAN+rVV10 than its usual form) and trigonal Te.", "Its gap is called direct or indirect in the zone of the magnetic cell, which is twice as large as the crystal's primitive cell and folds its bands.", "Without a U, the gap in r²SCAN+rVV10 of a compound with moments on an open d shell can be several times too narrow.", "r²SCAN+rVV10 can choose the wrong magnetic order, or give one to a crystal that really has none."], "caution": "Some of these results are doubtful; see the notes after them.", "structure": {"cell": {"a": 8.01, "b": 13.048, "c": 6.389, "beta": 114.44}, "sites": [["Rb", "4e", 0, 0.1415, 0.25], ["Ti", "4e", 0, 0.5031, 0.25], ["Te", "8f", 0.2094, 0.3856, 0.1148]], "relaxed_in": "r²SCAN+rVV10", "before_relaxation": {"source": "a calculated one from the Alexandria database", "space_group": "C2/c", "cell": {"a": 8.163, "b": 13.402, "c": 6.444, "beta": 113.79}, "sites": [["Rb", "4e", 0, 0.1409, 0.25], ["Ti", "4e", 0, 0.502, 0.25], ["Te", "8f", 0.2051, 0.3883, 0.1089]]}}, "values": {"formation_energy_eV_per_atom": -1.035, "energy_above_hull_meV_per_atom": 24, "cohesive_energy_eV_per_atom": 3.72, "band_gap_eV": 0.91, "gap_is_direct": false, "least_direct_gap_eV": 1.01, "density_g_per_cm3": 4.25, "volume_Å3_per_atom": 37.99, "magnetic_order": "antiferromagnetic", "kind_of_order_is_decided_in_this_method": false, "net_moment_μB_per_formula_unit": 0.0, "formation_energy_with_spin_orbit_eV_per_atom": -1.028, "band_gap_with_spin_orbit_eV": 0.91, "dimensions_of_bonding": 3, "is_polar": false, "nearest_neighbours_Å": {"Ti–Te": 2.67, "Rb–Te": 3.77}, "neighbours": {"Rb": "8 Te at 3.77 to 3.95 Å", "Ti": "4 Te at 2.67 Å and 2 Ti at 3.20 Å [TiTe₄ tetrahedron, angles 106 to 114°]", "Te": "2 Ti at 2.67 Å (74° apart) and 4 Rb at 3.77 to 3.95 Å"}, "lowest_mixture_of_other_formulas": [{"formula": "Rb4TiTe4", "space_group": "P2_1/c", "share_of_atoms": 0.482, "formation_energy_eV_per_atom": -1.189, "structure_is_by_analogy": true}, {"formula": "RbTi6Te8", "space_group": "P-3", "share_of_atoms": 0.268, "formation_energy_eV_per_atom": -0.931, "structure_is_from": "OQMD"}, {"formula": "RbTi5Te8", "space_group": "C2/m", "share_of_atoms": 0.25, "formation_energy_eV_per_atom": -0.945, "structure_is_by_analogy": true}], "energy_above_that_mixture_meV_per_atom": 24}, "notes_on_the_results": {"notes": ["Through its 4 Te, Ti shares edges with 2 Ti. That count leaves out Rb.", "Another structure of this formula, one built by analogy in space group P-3m1, lies 19 meV per atom above the crystal.", "The relaxed crystal is itself among the listed phases, one from Alexandria.", "The magnetic order is undecided, since the lowest states are too close to rank with confidence."], "on_the_method": {"known_error": "On compounds with a large volume per atom in our tests, it missed measured formation enthalpies by 0.06 eV per atom and volumes by 1.7% on average. Its competing phases and elements may have used any of our builds. Put on one zero, their energies agreed within 0.13 meV per atom in nine of ten, but about one magnetic run in fifty ended in another state."}}, "run_times": {"relaxation_and_ground_state": ["The learned potential PET-MAD, first guess at the structure, which DFT may not use (8 atoms): 14 s on 4 vCPUs (AMD EPYC).", "r²SCAN+rVV10 single point, 6 runs (8 atoms): from 8 s to 29 s (both of those: 48 k-points, spin-polarised, light settings) on 4 vCPUs, summing to 1.7 min.", "r²SCAN+rVV10 single point, 8 runs (spin-polarised): from 7 s (16 atoms, 24 k-points, light settings) to 14 s (8 atoms, 192 k-points) on 16 vCPUs (AMD EPYC), summing to 76 s.", "r²SCAN+rVV10 relaxation, 4 runs (spin-polarised): from 10 s (8 atoms, 150 k-points, 2 steps) to 33 s (16 atoms, 80 k-points, 2 steps) on 16 vCPUs (AMD EPYC), summing to 66 s.", "r²SCAN+rVV10 single point with band energies, 3 runs (16 atoms, spin-polarised): from 21 s (24 k-points, bands at 14 k-points) to 59 s (80 k-points, bands at 143 k-points) on 16 vCPUs (AMD EPYC), summing to 2.0 min.", "r²SCAN+rVV10+SOC single point with band energies (16 atoms, 24 k-points, bands at 14 k-points): 93 s on 16 vCPUs (AMD EPYC).", "Together these used 1.7 vCPU-hours."]}}